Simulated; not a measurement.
{"formula": "Ga3AlN4", "space_group": "P-43m", "property": "point defect", "of": {"defect": "Si on Al's site"}, "method": {"name": "HSE06 supercell at one k-point, with the atoms held where r²SCAN left them after a search in PBEsol, and corrected for its size", "program": "VASP 6.6.1, with our DFT code for the band gap and the permittivities, and pydefect 0.10.1 for the correction", "known_error": "Twenty donors' levels were 0.13 eV from measured ones on average, but the eight deeper than 0.1 eV were 0.3 off and the worst 1.2."}, "notes": ["Charges from +1 to −1 were calculated, in a supercell of 72 atoms whose images lie 10.0 Å apart. There, at one mean-value k-point, away from Γ, VASP relaxed eight defect structures with PBEsol, and then, with r²SCAN, the best at each charge that the defect held. A relaxation stops, often at its first step in the second functional, once it is predicted to gain under 4 meV more in the first or 8 meV in the second, and that gain is counted. One that runs out of steps may have up to 50 meV left. The size correction (after Kumagai and Oba) uses a static permittivity of 9.4.", "Only the nearest neighbours are listed, so longer bonds may be left out.", "The remaining notes are on the crystal's structure and ground state.", "The gap in r²SCAN is typically 20 to 30% too narrow, by our tests."], "caution": "Some of these results are doubtful; see the notes after them.", "values": {"host_band_gap_eV": 3.63, "stable_charges": [1, 0], "transition_levels": [{"charges": "+1/0", "above_valence_band_eV": 3.59, "below_conduction_band_eV": 0.04, "kind": "shallow donor"}]}, "structure": {"cell": {"a": 4.466}, "sites": [["Ga", "3c", 0, 0.5, 0.5], ["Al", "1a", 0, 0, 0], ["N", "4e", 0.2447, 0.2447, 0.2447]], "relaxed_in": "r²SCAN", "starting_structure": "a calculated one from the Open Quantum Materials Database"}, "ground_state": {"method": "r²SCAN", "program": "our DFT code", "energy_above_hull_meV_per_atom": 12, "magnetic_order": "none"}, "notes_on_the_results": {"notes": ["VASP then ran HSE06 on two of the defect's structures and on the perfect cell, with the atoms held. Those are the states that were stable in r²SCAN or might become so, and the hybrid hasn't tested any other charge. The valence-band top is the perfect cell's highest level, moved by r²SCAN's step from its k-point to the true top, and the gap of 3.6 eV is HSE06's by our DFT code.", "As the Fermi level rises through the gap, the defect's charge goes from +1 to 0. (+1/0) is shallow: no deeper state of its electron was found, and a hydrogen-like model with a calculated band mass of 0.23 free-electron masses binds it by roughly 0.035 eV. No negative state was found to be stable in the gap.", "Counting from the valence-band top, the study from r²SCAN's energies, in the same gap, has (+1/0) shallow, about 0.035 eV from the conduction-band bottom by a hydrogen-like model.", "At a charge of +1, it has 4 N at 1.78 Å, where Al had 4 N at 1.89 Å.", "In HSE06 some of the charge is in a band at a charge of 0, so that state is left out.", "At a charge of −1 the extra electrons spread widely from each of the search's usual starting structures that settled in PBEsol, whose conduction band lies too low. So three distorted starting structures were relaxed again at a k-point where that band lies 0.93 eV higher. The lowest structure that kept those electrons localised was relaxed in r²SCAN at the usual k-point, but gave no such state there. A DX centre isn't ruled out.", "These further numbers aren't settled. A state at a charge of 0 isn't counted, since some of the charge is in a band. If it is counted, then by HSE06's own states, at +1 and 0, (+1/0) lies 0.56 eV inside the conduction band. The energy of so spread an electron depends on the cell. At its one k-point, the perfect crystal's lowest empty level lies 1.02 eV above the conduction-band bottom, and the electron gains up to 0.16 eV by exchange with itself.", "A shallow level's depth isn't the hybrid's own, since the model takes its mass and permittivity from the study in r²SCAN. HSE06 often makes so wide a gap too narrow, by a few tenths of an eV or, in the widest, by over 2 eV, so levels may lie further from one edge or both than is given, and one just inside the true gap may be missed.", "The remaining notes are on the crystal's structure and ground state.", "Another structure of this formula, one from the Materials Project in space group Pm, lies 8 meV per atom below the crystal."]}, "run_times": {"this_property": ["Our DFT code, r²SCAN single point (8 atoms, 5×5×5 k-mesh): 5 s on 4 vCPUs (AMD EPYC).", "Our DFT code, HSE06 single point (8 atoms, 5×5×5 k-mesh): 6 s on 16 vCPUs (AMD EPYC).", "Our DFT code, r²SCAN single point with band energies (8 atoms, 256 k-points, bands at 4 k-points): 6 s on 4 vCPUs (AMD EPYC).", "Our DFT code, r²SCAN DFPT Γ-point phonons, permittivity and Born charges with their ground state (8 atoms, 256 k-points, further k-points of its own for the field's response): 11 s on 16 vCPUs (AMD EPYC).", "pydefect, finite-size charge corrections, 9 runs: 2 to 3 s each on 4 vCPUs (AMD EPYC), summing to 19 s.", "Its runs, timed or not, include those on the perfect crystal, and the semilocal search for the defect's structures."]}}